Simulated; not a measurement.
{"formula": "CsAuBr3", "space_group": "I4/mmm", "property": "relaxed structure and ground state", "method": {"name": "PBE+D3", "program": "dft", "in_general": "The crystal is relaxed with density functional theory in a plane-wave PAW code, using PBE+D3, with spin. That is PBE, a GGA functional, with the D3(BJ) correction for dispersion forces. DFT starts from a learned potential's guess (PET-MAD or PET-OMat) where that lies near the starting structure, and from the starting structure too where the guess goes far. A few collinear magnetic orders are tried wherever a moment survives, and the relaxation keeps the starting symmetry unless such an order lowers it. All this is at 0 K, for perfectly ordered crystals, without zero-point energy, spin–orbit coupling or a Hubbard U."}, "values": {"volume_Å3_per_atom": 34.12, "density_g_per_cm3": 5.54, "formation_energy_eV_per_atom": -0.889, "band_gap_eV": 0.41, "least_direct_gap_eV": 0.44, "magnetic_order": "none"}, "structure": {"cell": {"a": 7.74, "c": 11.393}, "sites": [["Cs", "4d", 0, 0.5, 0.25], ["Au", "2a", 0, 0, 0], ["Au", "2b", 0, 0, 0.5], ["Br", "4e", 0, 0, 0.2157], ["Br", "8h", 0.2708, 0.2708, 0]], "relaxed_in": "PBE+D3", "starting_structure": "a calculated one from the Materials Project", "before_relaxation": {"space_group": "I4/mmm", "cell": {"a": 7.81, "c": 11.461}, "sites": [["Cs", "4d", 0, 0.5, 0.25], ["Au", "2a", 0, 0, 0], ["Au", "2b", 0, 0, 0.5], ["Br", "4e", 0, 0, 0.2131], ["Br", "8h", 0.2746, 0.2746, 0]]}}, "notes_on_the_results": {"notes": ["Relaxed CsAuBr₃: space group I4/mmm, 10 atoms in the primitive cell, 34.12 Å³ per atom, 5.54 g/cm³", "Neighbours: Cs has 12 Br (4 at 3.89 and 8 at 3.96 Å) [CsBr₁₂ cuboctahedron]. Au1 has 6 Br (2 at 2.46 and 4 at 2.96 Å, the nearest two 180° apart). Au2 has 6 Br (4 at 2.51 and 2 at 3.24 Å) [AuBr₄ square]. Br1 has 2 Au at 2.46 and 3.24 Å (180° apart) and 4 Cs at 3.89 Å. Br2 has 2 Au at 2.51 and 2.96 Å (180° apart) and 4 Cs at 3.96 Å.", "Formation energy: −0.889 eV per atom, from bcc Cs (space group Im-3m), fcc Au (space group Fm-3m) and solid Br₂ (space group Cmce).", "Magnetism: no moments survive from a start with parallel spins.", "Band gap (PBE+D3): 0.41 eV, indirect, from a point near k = (0.42, 0, 0.02) to a point near k = (0.49, 0, 0.08). At their nearest, the two edges' k-points lie 0.07 Å⁻¹ apart. The least direct gap is 0.44 eV, at a point near k = (0.46, 0, 0.04). Here k is in the reciprocal axes of the conventional cell."]}, "run_times": {"this_calculation": ["PBE+D3 single point, 3 runs (10 atoms): from 6 s (3×3×3 k-mesh, spin-polarised) to 8 s (128 k-points) on 4 vCPUs (AMD EPYC), summing to 21 s.", "PBE+D3 relaxation (10 atoms, 75 k-points, 5 steps): 10 s on 4 vCPUs (AMD EPYC).", "PBE+D3 single point with band energies, 4 runs (10 atoms, 75 k-points): from 6 s (bands at 11 k-points) to 12 s (bands at 60 k-points) on 4 vCPUs (AMD EPYC), summing to 37 s.", "s-dftd3, D3 dispersion energies at several volumes (10 atoms): 1 s on 4 vCPUs (AMD EPYC).", "Together these used 4.6 vCPU-minutes."]}}